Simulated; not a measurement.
{"formula": "MgInSn4", "space_group": "C2/m", "property": "Bader charges", "method": {"name": "r²SCAN, with Bader's analysis of the density", "program": "our DFT code", "known_error": "In our tests on over 100 crystals, our DFT code's and VASP's mean charges of an element differed by 0.01 e in the median, and by about 0.3 e at most, in perchlorates, where our DFT code's match a calculation with all the electrons."}, "notes": ["A Bader charge is not an oxidation state: in a salt it's usually smaller, and in an alloy it also counts how the atoms share the space.", "Our own script averages the atoms' charges, and gives any maximum of the density on a bond between two like atoms of a non-metal or metalloid to those atoms.", "Electrons between the atoms, as in an electride, count as an atom's unless the density has a maximum there.", "The values leave out spin–orbit coupling.", "The remaining notes are on the crystal's structure and ground state.", "r²SCAN puts grey tin, the reference for Sn, about 0.1 eV per atom too far below white tin, the metal (against the real difference in Mehl et al., arXiv:2010.07168). So a metal's formation energy can be about 0.1 eV too high for each Sn atom, as our fit to measured intermetallics also finds, with a wide scatter. That changes its energy above the hull only where elemental Sn is a competing phase."], "structure": {"cell": {"a": 6.917, "b": 12.065, "c": 4.262, "beta": 116.64}, "sites": [["Mg", "2a", 0, 0, 0], ["In", "2d", 0, 0.5, 0.5], ["Sn", "8j", 0.2483, 0.1603, 0.7466]], "relaxed_in": "r²SCAN", "starting_structure": "a calculated one from the Alexandria database"}, "values": {"mean_charges_e": {"Mg": 1.46, "In": -0.14, "Sn": -0.33}, "mean_basin_volumes_Å3": {"Mg": 8.5, "In": 27.3, "Sn": 30.8}}, "ground_state": {"method": "r²SCAN", "program": "our DFT code", "energy_above_hull_meV_per_atom": 134, "magnetic_order": "none"}, "run_times": {"this_property": ["Our DFT code, r²SCAN single point with Bader charges (6 atoms, 528 k-points): 27 s on 4 vCPUs (AMD EPYC)."]}}